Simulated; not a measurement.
{"property": "adsorption energy beyond DFT", "adsorbate": "AlCl3", "adsorbate_name": "aluminium trichloride", "adsorbate_formula": "AlCl3", "surface": "α-cristobalite SiO₂(101) with 4.9 single silanols per nm²", "series": ["Adsorption of the methylaluminium chlorides on α-cristobalite SiO₂(101) with 4.9 single silanols per nm², changing the number of Cl", "Adsorption of compounds of Al on α-cristobalite SiO₂(101) with 4.9 single silanols per nm², changing the ligands", "Adsorption of the compounds MCl3 on α-cristobalite SiO₂(101) with 4.9 single silanols per nm², changing the central atom M", "Adsorption of AlCl3 on hydroxylated crystalline oxides, changing the oxide", "Adsorption of AlCl3 on hydroxylated SiO₂, changing its form and face", "Adsorption of AlCl3 on the metals, nitrides and oxides that meet in selective deposition, changing the surface", "Adsorption of AlCl3 on α-cristobalite SiO₂(101), changing how the surface is ended"], "definition": "The energy of the slab with one adsorbate, less those of the relaxed clean slab and the free adsorbate, so that a negative one means binding. It has no zero-point, thermal or spin–orbit term.", "slab": "The slab was cut from the bulk crystal, with two sheets of tetrahedra. Its lowest layers are held at the bulk's places, and their cut bonds are capped with H. Its top was annealed with the learned potential PET-MAD-S 1.6, and r²SCAN+rVV10 then chose among several forms. Its cell has 64 O, 32 Si and 16 H, and one adsorbate on one side, which is 0.61 per nm².", "structures": "A value beyond DFT is from single points on r²SCAN+rVV10's lattice and structures, and not at its own minimum. The structure with the adsorbate is the lowest found in which it stays whole, from poses that learned potentials proposed. Its Al is bonded to 1 O of the surface. It accepts 2 hydrogen bonds.", "methods": {"RPA": "Exact exchange and the RPA's correlation on PBEsol's orbitals, with PAW, cutoffs of 570 eV for the orbitals and 200 eV for the response, and the DFT code's own corrections for that cutoff and for the mesh. It takes the whole slab, without spin, in a cell 22 Å high, with the Γ point, and the free adsorbate in a box. rSE adds renormalised single excitations.", "CCSD(T)-corrected": "The slab's value in RPA+rSE, plus CCSD(T)'s less RPA+rSE's on the slab's atoms that lie round the adsorbate, which are cut alike from the clean slab. With H on their 10 cut bonds they make a cluster of 2 separate pieces, H12O10Si5 and H2O. CCSD(T) is MP2, extrapolated from triple- and quadruple-zeta sets with half of the counterpoise correction, plus its difference from MP2 in the smaller set, with frozen cores, frozen natural orbitals and a tolerance of 1 meV. The sets are correlation-consistent, with diffuse functions on Cl and O. The cluster's RPA is extrapolated like its MP2, and its functionals take the larger set.", "the functionals": "Plane-wave PAW DFT, with a dipole correction and Gaussian smearing of 0.01 eV, extrapolated to none. r²SCAN+rVV10 relaxed the slabs at a cutoff of 570 eV with the Γ point. rev-vdW-DF2, RPBE-D3, HSE06-D3 and ωB97M-V are self-consistent single points on those structures, at 510 eV (570 for ωB97M-V). D3 is the dftd3 library's, with zero damping for RPBE and Becke–Johnson damping for HSE06. The free adsorbate is in a box, at Γ. The DFT code's cutoffs are the middle of a smooth edge, and its single points have its search for lower electronic states. The slab's runs have no spin, and that with the adsorbate was tested for a magnetic state."}, "known_errors": {"beyond DFT": "This sort of face and adsorbate is unchecked against measurements. Against 14 measured energies of small molecules on hydroxylated silica, CCSD(T)-corrected erred by 0.43 eV (79%) on average, nearly all by binding too strongly, which missed our marks; r²SCAN+rVV10 erred by 0.51 eV (95%) in the same cases. All but one set a powder against the best site of one patch of glass, which is a hollow or a strained Si. In tests of convergence alone, a finer mesh or a higher response cutoff moved the RPA by 0.01 eV (1%) on average. A larger cluster moved the corrected value by 0.01 eV (1%). It also keeps the difference between RPA+rSE in plane waves and in Gaussians, which was 0.02 eV (2%) on average and 0.09 eV at most.", "the functionals": "Against 14 measured energies of small molecules on hydroxylated silica, r²SCAN+rVV10 failed our check. It missed them by 0.51 eV on average (95% of their mean), mostly binding too strongly, and changes between like cases by 0.30 eV (326%). The other methods' errors in the energies were 83% in rev-vdW-DF2, 78% in RPBE-D3, 101% in HSE06-D3 and 93% in ωB97M-V. All but one of those cases set a powder against the best site of a small patch of glass, which has deep hollows and strained Si. They leave out additions across a Si–O bond, by a rule made after the first results. On quartz, the one crystal, r²SCAN+rVV10's error was 5%. None of those adsorbates had Al or Cl. In 76 adsorptions of molecules on silicon and, less often, its oxide and nitride, mostly weak ones, the mean differences from our values corrected to CCSD(T) were 8% (0.05 eV) for r²SCAN+rVV10, 10% for rev-vdW-DF2, 12% for ωB97M-V, 15% for RPBE-D3 and 17% for HSE06-D3. In 70 random cases, two searches that were at least as thorough as this one differed by over 0.05 eV in five (by up to 1.2 eV, or about 50%), and in a sixth only one of them found a minimum with the molecule whole. So a lower structure is missed in a few per cent or more. In 25 cases, 1.3 to 2 times the area moved the energy by 0.02 eV on average (1%), and 0.19 at most. In 27 cases on nine crystalline faces, a slab half as thick again moved it by 0.01 eV on average (1%) and 0.08 at most, but on rutile TiO₂(110) the thickness moved it by up to 0.3 eV (12%)."}, "notes": ["The energies count from a single molecule, but its vapour can be largely dimers or larger clusters, from which it would bind less strongly."], "adsorption_energy_eV": {"CCSD(T)-corrected": -1.66, "RPA+rSE": -1.61, "RPA": -1.53, "r²SCAN+rVV10": -1.72, "rev-vdW-DF2": -1.52, "RPBE-D3": -1.38, "HSE06-D3": -1.77, "ωB97M-V": -1.68}, "agreement": "All the methods agree on the sign.", "by_how_much_each_binds_more_than_that_CCSD(T)_value_percent": {"RPA+rSE": -3, "RPA": -8, "r²SCAN+rVV10": 4, "rev-vdW-DF2": -8, "RPBE-D3": -17, "HSE06-D3": 7, "ωB97M-V": 1}, "parts_of_RPA+rSE_eV": {"without_correlation": -1.04, "RPA_correlation": -0.49, "single_excitations": -0.08}, "the_cluster": {"adsorption_energy_on_it_alone_eV": {"r²SCAN+rVV10": -1.81, "ωB97M-V": -1.75, "Hartree–Fock": -1.28, "MP2": -1.75, "RPA": -1.58, "RPA+rSE": -1.67, "CCSD(T)": -1.72}, "the_slab's_CCSD(T)_value_with_r²SCAN+rVV10_in_place_of_RPA+rSE_eV": -1.63, "whole_counterpoise_correction_of_extrapolated_MP2_eV": 0.022, "largest_T1_diagnostic": 0.012, "structure": {"about": "In Å, with z along the outward normal. The cluster's last 10 H are its caps.", "adsorbate": ["Al 0.00 0.00 0.00", "Cl 1.74 -0.19 1.13", "Cl -1.40 -1.59 0.32", "Cl -0.83 1.94 -0.11"], "cluster": ["O -2.74 0.01 -4.59", "Si 1.86 -1.78 -4.61", "Si -1.94 1.42 -4.56", "O 0.81 -0.57 -4.30", "O -2.90 2.64 -4.18", "O -2.44 -2.42 -3.56", "Si -3.30 -1.05 -3.49", "O -0.74 1.37 -3.46", "Si 0.62 0.57 -3.19", "Si -3.16 3.79 -3.06", "O 1.86 1.57 -3.04", "O -1.90 4.80 -3.00", "O 0.50 -3.23 -2.17", "O -3.16 -0.33 -2.06", "H 0.12 -3.56 -1.35", "H -2.87 -0.82 -1.28", "O 0.47 -0.34 -1.78", "O -3.54 3.15 -1.62", "H 0.54 -1.32 -1.94", "H -2.90 2.57 -1.18", "H 2.46 -1.50 -5.93", "H 1.11 -3.06 -4.66", "H 2.88 -1.77 -3.53", "H -1.34 1.66 -5.90", "H -2.52 -3.34 -3.82", "H -4.69 -1.44 -3.84", "H -4.38 4.56 -3.44", "H 2.47 2.06 -3.59", "H -1.29 5.29 -3.56", "H 0.45 -3.77 -2.97"]}}, "run_times": ["r²SCAN+rVV10 and ωB97M-V on capped clusters or the free adsorbate, in a quadruple-zeta basis, in the DFT code (34 atoms): 10 s on one H200.", "r²SCAN+rVV10 and ωB97M-V on capped clusters or the free adsorbate, in a quadruple-zeta basis, in the DFT code (4 atoms): 3 s on 16 vCPUs (AMD EPYC).", "MP2 on capped clusters or the adsorbate, in triple- and quadruple-zeta bases, in the DFT code (34 atoms): 110 s on one H200.", "MP2 on capped clusters or the adsorbate, in triple- and quadruple-zeta bases, in the DFT code (4 atoms): 4 s on 16 vCPUs (AMD EPYC).", "the RPA on PBEsol's orbitals, for capped clusters or the adsorbate, in triple- and quadruple-zeta bases, in the DFT code (34 atoms): 76 s on one H200.", "the RPA on PBEsol's orbitals, for capped clusters or the adsorbate, in triple- and quadruple-zeta bases, in the DFT code (4 atoms): 5 s on 16 vCPUs (AMD EPYC).", "CCSD(T) on capped clusters or the free adsorbate, in a triple-zeta basis, in the DFT code (34 atoms): 30 s on one H200.", "CCSD(T) on capped clusters or the free adsorbate, in a triple-zeta basis, in the DFT code (4 atoms): 4 s on 16 vCPUs (AMD EPYC).", "the RPA on PBEsol's orbitals, in the DFT code, 2 runs (112 to 116 atoms): 72 to 83 s each on one H200.", "the RPA on PBEsol's orbitals, for the free adsorbate, in the DFT code (4 atoms): 21 s on one H100."]}